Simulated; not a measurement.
{"formula": "Sn4Bi2Sb", "space_group": "R-3m", "property": "orbital make-up of the electronic states", "method": {"name": "r²SCAN+rVV10, with Löwdin's projections of the states", "program": "our DFT code", "known_error": "In our tests on 61 crystals, our DFT code and VASP agreed within 0.05 eV on a centre and 1 point on a share nine times in ten, but another choice of orbitals often changes a share by 10 to 60% of itself, and typically moves a centre by 0.1 eV, or by 0.3 for an early metal's d and 0.7 for a metal's p."}, "notes": ["Our DFT code projects the states on free atoms' orbitals, made orthogonal by Löwdin's method, and our own script averages over energy, so counts and shares are approximate.", "A shell's centre is the mean energy of the middle 80% of its filled states, over all its element's atoms, and its marks are the means around their 10% and 90% points. Its count includes its share of the bonds, so a formally empty shell has one too.", "Energies are from the Fermi level, and states are counted down to −17 eV. A shell may have gaps between its marks, so its centre is a mean and needn't be a level. Weight in a distant band can pull a mark far out, and the centre too.", "Densities of states are of both spins, and are converged to about 5%, except beside narrow peaks and in dips. Those at the Fermi level are averaged over about 0.1 eV, so beside a steep edge they take in its tail.", "The rest of the states lies in shells that aren't named, such as most elements' outer s, or in no orbital, as between the atoms.", "These states are calculated without spin–orbit coupling, which would split Bi 6p, Sb 5p and Sn 5p."], "values": {"filled_shells": {"Sn 5s": {"electrons_per_atom": 1.6, "centre_eV": -6.75, "lower_mark_eV": -9.9, "upper_mark_eV": -2.1}, "Sn 5p": {"electrons_per_atom": 2.3, "centre_eV": -3.09, "lower_mark_eV": null, "upper_mark_eV": -0.7}, "Bi 6s": {"electrons_per_atom": 1.8, "centre_eV": -10.85, "lower_mark_eV": -12.1, "upper_mark_eV": -5.7}, "Bi 6p": {"electrons_per_atom": 3.2, "centre_eV": -2.7, "lower_mark_eV": -7.1, "upper_mark_eV": -0.6}, "Sb 5s": {"electrons_per_atom": 1.6, "centre_eV": -9.32, "lower_mark_eV": -11.1, "upper_mark_eV": -4.6}, "Sb 5p": {"electrons_per_atom": 3.4, "centre_eV": -3.09, "lower_mark_eV": -7.4, "upper_mark_eV": -0.8}}, "states_at_the_fermi_level_per_eV_per_atom": 0.37, "mean_states_per_eV_per_atom_in_ranges_from_the_fermi_level": {"−1.5 to 0 eV": 0.56, "−0.3 to 0 eV": 0.43, "0 to 0.3 eV": 0.33, "0 to 1.5 eV": 0.46}, "shares_at_the_fermi_level_percent": {"Sn 5p": 38, "Bi 6p": 30, "Sn 5s": 14, "Sb 5p": 12, "Bi 6s": 2, "Sb 5s": 1, "the rest": 2}, "states_at_the_fermi_level_per_eV_per_atom_of_its_element": {"Sn 5s": 0.094, "Sn 5p": 0.25, "Bi 6s": 0.025, "Bi 6p": 0.4, "Sb 5s": 0.024, "Sb 5p": 0.32}}, "structure": {"cell": {"a": 4.39, "c": 37.988}, "sites": [["Sn", "6c", 0, 0, 0.142], ["Sn", "6c", 0, 0, 0.2888], ["Bi", "6c", 0, 0, 0.4307], ["Sb", "3a", 0, 0, 0]], "relaxed_in": "r²SCAN+rVV10", "starting_structure": "a calculated one from the Open Quantum Materials Database"}, "ground_state": {"method": "r²SCAN+rVV10", "program": "our DFT code", "energy_above_hull_meV_per_atom": 53, "magnetic_order": "none"}, "notes_on_the_results": {"notes": ["Part of Sn 5p lies far down, among the s bands, which pull its lower mark down to −9.4 eV, so that isn't given as a value.", "Within 1.5 eV of the Fermi level the density of states, per eV and atom and averaged over about 0.1 eV, is highest (0.67) at −1.25 eV. Within 1.5 eV of the Fermi level it is lowest (0.33) at +0.15 eV."]}, "run_times": {"this_property": ["Our DFT code, r²SCAN+rVV10 single point with density of states (7 atoms, 9×9×9 k-mesh, 17×17×17 k-mesh for the density of states): 39 s on 16 vCPUs (AMD EPYC)."]}}